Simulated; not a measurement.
{"conductor": "Ir (fcc)", "boundary": "Σ3 (111)[1-10] symmetric tilt boundary (the coherent twin)", "disorientation_deg": 60.0, "guest": "Cl", "series": ["The resistance that guests add to the Σ3 (111)[1-10] symmetric tilt boundary of Ir (fcc)", "The resistance that Cl adds to conductors' grain boundaries"], "method": "Landauer transmission at zero bias between two semi-infinite perfect crystals, from plane-wave PAW DFT in our DFT code, in r²SCAN, PBEsol, LAK (the meta-GGA of Lebeda, Aschebrock and Kümmel) and PBEsol+SOC (with spin–orbit coupling), all on one structure. The junction's potential comes from a slab of 69 atoms, with about 15 Å or more of each crystal, k-points that span 38 Å or more, a Gaussian smearing of 0.1 eV and no search for lower electronic states. Each crystal's potential comes from a bulk run of its own. The plane waves fade out smoothly around 570 eV in r²SCAN, 390 eV in PBEsol, 570 eV in LAK and 390 eV in PBEsol+SOC. The conductance per area, G, is averaged over the electrons' energies at 300 K, with the atoms at rest, and is summed over 1,100 inequivalent k-points in r²SCAN, which the program refined. With G₁ and G₂ the perfect crystals' ballistic conductances, the specific resistance is 1/G − (1/G₁ + 1/G₂)/2, a formula that takes the arriving electrons' directions to be randomised. 1 fΩ m² is 10⁻¹⁵ Ω m². Those sizes and methods are of the cell with 5.21 guests per nm². The clean boundary has the same cutoffs, in its own repeat.", "structure_found_by": "The clean boundary is flat, ordered and at 0 K. 3,887 trials on interatomic potentials, ranked by the learned potential PET-MAD, proposed its forms. r²SCAN relaxed the best in a periodic bicrystal, whose boundaries are about 13 Å apart, and this is the lowest that ended soundly, or the simplest that ties with it. It was then set between two perfect crystals at r²SCAN's lattice, which were held at the offset of that bicrystal's grains, and r²SCAN relaxed the 20 Å between them again, in a slab with about 7 Å or more of each. At 1.3 guests per nm², a learned potential proposed the guest's sites, r²SCAN relaxed 5 of them, and the lowest sound one was taken. Each denser cell starts from that site in a smaller repeat, with no new search, so it needn't be the lowest form at its coverage, and whether it would form wasn't calculated. Every cell was relaxed as a bicrystal with guests at one of its two boundaries, whose grains could part and slide, and then between perfect crystals as the clean one was. The guests are an ordered array, and not a random one. The dilute guest had no moment over 0.1 μB, so no cell has spin.", "tests": "On 15 ordered grain boundaries in 11 conductors, 25 Å of each crystal in the slab changed the resistance by at most 0.5%. Relaxing a region about 10 Å thicker around each of those boundaries changed its resistance by at most 2%. As a second code, SIESTA with TBtrans repeated 200 of our smaller ordered boundaries in PBEsol, on the same structures and by the same formula. Of those, 95 had a guest, and 183 were drawn at random. It gave no result on 2 more. Our DFT code's whole resistance differed from SIESTA's by a median 1.3%, and by at most 20%. In seven null tests, in which the guest was the host's own atom in a shaken supercell, the resistance came within 1.5% of the clean boundary's, and our margin for a real change is twice that. Without the refined run, what the guests add in the main method moved by a median 0.2% of the clean boundary's resistance, and by at most 3%, in 51 cells of 19 cases. A null test at copper's coherent twin was then 3.6% off, so without that run the margin is 7% at a boundary that reflects under a tenth.", "lab_check": "We found no usable measurement of what a known amount of an impurity adds to a boundary's resistance. On elemental metals' clean boundaries this method missed its lab check, as in earlier studies, since real polycrystals resisted up to several times as much.", "the_dilute_site": {"about": "In r²SCAN, PBEsol and RPBE, on r²SCAN's structures, scaled to each method's lattice, at a fixed length and at 0 K. A negative energy favours the boundary over the guest's lowest site in the bulk. In 20 tests, twice the area moved such an energy by about 0.04 eV on average (3 to 6% of the mean size), and by 0.2 eV at most. The lab check above isn't of these energies.", "sort": "in place of Ir", "distance_from_the_boundary's_plane_A": 0.09, "segregation_energy_eV": {"r²SCAN": -0.19, "PBEsol": -0.17, "RPBE": -0.16}}, "by_coverage": [{"guests_per_nm2": 1.3, "guests'_spacing_along_their_rows_and_between_those_A": [9.4, 8.2], "doubts": ["Some of these results are doubtful; see the notes after them."], "results": {"r²SCAN": {"specific_resistance_fOhm_m2": 0.2, "conductance_per_fOhm_m2": 1.373, "perfect_crystal's_ballistic_conductance_per_fOhm_m2": 1.89, "percent_of_channels_reflected": 27.4, "program's_estimate_of_the_k_sum's_error_in_the_conductance_percent": 0.7}, "PBEsol": {"specific_resistance_fOhm_m2": 0.198, "conductance_per_fOhm_m2": 1.388, "perfect_crystal's_ballistic_conductance_per_fOhm_m2": 1.91, "percent_of_channels_reflected": 27.5, "program's_estimate_of_the_k_sum's_error_in_the_conductance_percent": 0.8}, "LAK": {"specific_resistance_fOhm_m2": 0.204, "conductance_per_fOhm_m2": 1.347, "perfect_crystal's_ballistic_conductance_per_fOhm_m2": 1.86, "percent_of_channels_reflected": 27.5, "program's_estimate_of_the_k_sum's_error_in_the_conductance_percent": 0.6}, "PBEsol+SOC": {"specific_resistance_fOhm_m2": 0.243, "conductance_per_fOhm_m2": 1.259, "perfect_crystal's_ballistic_conductance_per_fOhm_m2": 1.81, "percent_of_channels_reflected": 30.6, "program's_estimate_of_the_k_sum's_error_in_the_conductance_percent": 0.8}}, "clean_boundary's_specific_resistance_fOhm_m2": {"r²SCAN": 0.0979, "PBEsol": 0.0965, "LAK": 0.0996, "PBEsol+SOC": 0.138}, "added_resistance_fOhm_m2": {"r²SCAN": 0.102, "PBEsol": 0.102, "LAK": 0.105, "PBEsol+SOC": 0.105}, "added_as_percent_of_the_clean": {"r²SCAN": 104, "PBEsol": 105, "LAK": 105, "PBEsol+SOC": 76}, "agreement": "All 4 methods with a value have it raise the resistance, by 76% to 105%.", "in_r²SCAN": {"guest's_neighbours_within_1.25_times_its_shortest_bonds_A": {"Ir": [2.33, 2.33, 2.43, 2.58, 2.83, 2.83]}, "widening_over_the_clean_boundary_A": 0.03, "grains'_slide_from_the_start_A": 0.0, "largest_change_in_a_distance_under_3.5_A_from_the_start_A": 0.01, "guest's_Bader_charge_e": -0.33}, "notes_on_the_results": {"doubts": ["In r²SCAN and PBEsol and LAK and PBEsol+SOC this cell or the clean one lacks the second, refined self-consistent run, so their difference is less sure."]}}, {"guests_per_nm2": 3.12, "guests'_spacing_along_their_rows_and_between_those_A": [4.7, 6.8], "doubts": ["Some of these results are doubtful; see the notes after them."], "results": {"r²SCAN": {"specific_resistance_fOhm_m2": 0.354, "conductance_per_fOhm_m2": 1.132, "perfect_crystal's_ballistic_conductance_per_fOhm_m2": 1.89, "percent_of_channels_reflected": 40.1, "program's_estimate_of_the_k_sum's_error_in_the_conductance_percent": 0.9}, "PBEsol": {"specific_resistance_fOhm_m2": 0.348, "conductance_per_fOhm_m2": 1.148, "perfect_crystal's_ballistic_conductance_per_fOhm_m2": 1.91, "percent_of_channels_reflected": 39.9, "program's_estimate_of_the_k_sum's_error_in_the_conductance_percent": 1.0}, "LAK": {"specific_resistance_fOhm_m2": 0.363, "conductance_per_fOhm_m2": 1.108, "perfect_crystal's_ballistic_conductance_per_fOhm_m2": 1.85, "percent_of_channels_reflected": 40.2, "program's_estimate_of_the_k_sum's_error_in_the_conductance_percent": 0.9}, "PBEsol+SOC": {"specific_resistance_fOhm_m2": 0.397, "conductance_per_fOhm_m2": 1.054, "perfect_crystal's_ballistic_conductance_per_fOhm_m2": 1.81, "percent_of_channels_reflected": 41.9, "program's_estimate_of_the_k_sum's_error_in_the_conductance_percent": 0.9}}, "clean_boundary's_specific_resistance_fOhm_m2": {"r²SCAN": 0.0979, "PBEsol": 0.0965, "LAK": 0.0996, "PBEsol+SOC": 0.138}, "added_resistance_fOhm_m2": {"r²SCAN": 0.256, "PBEsol": 0.251, "LAK": 0.263, "PBEsol+SOC": 0.26}, "added_as_percent_of_the_clean": {"r²SCAN": 262, "PBEsol": 260, "LAK": 264, "PBEsol+SOC": 189}, "agreement": "All 4 methods with a value have it raise the resistance, by 189% to 264%.", "in_r²SCAN": {"guest's_neighbours_within_1.25_times_its_shortest_bonds_A": {"Ir": [2.33, 2.33, 2.37, 2.68, 2.82, 2.82, 2.9, 2.9]}, "widening_over_the_clean_boundary_A": 0.08, "grains'_slide_from_the_start_A": 0.04, "largest_change_in_a_distance_under_3.5_A_from_the_start_A": 0.12, "guest's_Bader_charge_e": -0.33}, "notes_on_the_results": {"doubts": ["In r²SCAN and PBEsol and LAK and PBEsol+SOC this cell or the clean one lacks the second, refined self-consistent run, so their difference is less sure."]}}, {"guests_per_nm2": 5.21, "guests'_spacing_along_their_rows_and_between_those_A": [4.7, 4.1], "doubts": ["Some of these results are doubtful; see the notes after them."], "results": {"r²SCAN": {"specific_resistance_fOhm_m2": 0.851, "conductance_per_fOhm_m2": 0.7249, "perfect_crystal's_ballistic_conductance_per_fOhm_m2": 1.89, "percent_of_channels_reflected": 61.7, "program's_estimate_of_the_k_sum's_error_in_the_conductance_percent": 0.9}, "PBEsol": {"specific_resistance_fOhm_m2": 0.789, "conductance_per_fOhm_m2": 0.7628, "perfect_crystal's_ballistic_conductance_per_fOhm_m2": 1.92, "percent_of_channels_reflected": 60.2, "program's_estimate_of_the_k_sum's_error_in_the_conductance_percent": 0.9}, "LAK": {"specific_resistance_fOhm_m2": 0.936, "conductance_per_fOhm_m2": 0.6782, "perfect_crystal's_ballistic_conductance_per_fOhm_m2": 1.86, "percent_of_channels_reflected": 63.5, "program's_estimate_of_the_k_sum's_error_in_the_conductance_percent": 1.0}, "PBEsol+SOC": {"specific_resistance_fOhm_m2": 0.832, "conductance_per_fOhm_m2": 0.7233, "perfect_crystal's_ballistic_conductance_per_fOhm_m2": 1.81, "percent_of_channels_reflected": 60.1, "program's_estimate_of_the_k_sum's_error_in_the_conductance_percent": 0.8}}, "clean_boundary's_specific_resistance_fOhm_m2": {"r²SCAN": 0.0979, "PBEsol": 0.0965, "LAK": 0.0996, "PBEsol+SOC": 0.138}, "added_resistance_fOhm_m2": {"r²SCAN": 0.753, "PBEsol": 0.693, "LAK": 0.836, "PBEsol+SOC": 0.694}, "added_as_percent_of_the_clean": {"r²SCAN": 769, "PBEsol": 718, "LAK": 840, "PBEsol+SOC": 505}, "agreement": "All 4 methods with a value have it raise the resistance, by 505% to 840%.", "in_r²SCAN": {"guest's_neighbours_within_1.25_times_its_shortest_bonds_A": {"Ir": [2.26, 2.38, 2.38, 2.8, 2.8]}, "widening_over_the_clean_boundary_A": 0.42, "grains'_slide_from_the_start_A": 1.3, "largest_change_in_a_distance_under_3.5_A_from_the_start_A": 0.92, "guest's_Bader_charge_e": -0.32}, "notes_on_the_results": {"doubts": ["From its start at the searched site the grains slid by 1.3 Å, and neighbours' distances changed by up to 0.9 Å. So the boundary has changed its form, and the added resistance includes that.", "In r²SCAN and PBEsol and LAK and PBEsol+SOC this cell or the clean one lacks the second, refined self-consistent run, so their difference is less sure."]}}], "the_boundary": {"about": "In r²SCAN, for the clean boundary in the periodic bicrystal. A bond joins atoms within 3.28 Å. An atom is disturbed if its neighbours lie, as a root mean square, over a tenth of the shortest bond from their places in either grain. So small an energy is sensitive to the k-points. ", "lattice_constants_A": [3.845, 3.845, 3.845], "energy_J_m2": 0.236, "excess_volume_A3_per_A2": 0.0, "repeat's_area_A2": 6.4, "the_boundary's_plane_is": "a mirror", "disturbed_atoms_per_nm2": 15.6, "net_bonds_missing_per_nm2": 0.0, "shortest_distances_A": {"bicrystal": {"Ir–Ir": 2.71}, "bulk": {"Ir–Ir": 2.72}}}, "structure_at_5.21_guests_per_nm2": {"guest's_place_among_the_atoms_between_counted_from_0": 12, "repeat_in_the_plane_A": [[4.0782, -2.3546, 0.0], [4.0782, 2.3546, 0.0]], "lower_crystal": {"fills_the_heights_below_A": 3.324, "vectors_A": [[1.3594, -2.3546, 0.0], [2.7188, 0.0, 0.0], [1.3594, -0.7849, 2.2199]], "atoms_A": [["Ir", 0.632, 1.152, 6.654]]}, "atoms_between_A": [["Ir", 3.348, -0.418, 4.443], ["Ir", 6.068, -0.419, 4.426], ["Ir", 4.709, 1.934, 4.443], ["Ir", 3.344, 1.152, 6.656], ["Ir", 6.066, 1.145, 6.656], ["Ir", 4.71, -1.203, 6.658], ["Ir", 7.444, 0.375, 8.87], ["Ir", 1.993, 0.353, 8.886], ["Ir", 4.7, 0.375, 8.885], ["Ir", 6.064, -0.421, 10.993], ["Ir", 4.699, 1.924, 11.129], ["Ir", 3.335, -0.422, 11.129], ["Cl", 6.278, -0.298, 13.237], ["Ir", 4.511, 1.808, 13.749], ["Ir", 3.14, -0.527, 13.75], ["Ir", 1.752, 0.229, 15.945], ["Ir", 4.472, 0.227, 15.945], ["Ir", 7.207, 0.238, 15.98], ["Ir", 3.118, 1.013, 18.162], ["Ir", 5.834, 1.018, 18.162], ["Ir", 4.48, -1.337, 18.167], ["Ir", 5.839, -0.552, 20.353], ["Ir", 4.478, 1.803, 20.394], ["Ir", 3.12, -0.553, 20.394], ["Ir", 1.762, 0.235, 22.602], ["Ir", 7.198, 0.233, 22.606], ["Ir", 4.482, 0.233, 22.602]], "upper_crystal": {"fills_the_heights_above_A": 23.716, "vectors_A": [[-1.3594, 2.3546, 0.0], [-2.7188, 0.0, 0.0], [-1.3594, 0.7849, 2.2199]], "atoms_A": [["Ir", 7.199, 1.803, 20.387]]}}, "run_times": ["r²SCAN relaxation between two leads, in our DFT code, 2 runs (15 to 45 atoms): 10 to 278 s each on 16 vCPUs (AMD EPYC, Intel Xeon 6975P-C).", "r²SCAN relaxation of a bicrystal and its third vector, in our DFT code, 2 runs (144 atoms): 71 to 400 s each on 32 vCPUs (AMD EPYC 9755).", "r²SCAN relaxation between two leads, in our DFT code, 2 runs (75 to 180 atoms): 370 to 1,516 s each on 32 vCPUs (AMD EPYC 9755).", "r²SCAN transmission in our DFT code, in which at least one calculation stopped for want of memory: 1,914 s on 32 vCPUs (AMD EPYC 9755).", "r²SCAN transmission in our DFT code (276 atoms): 528 s on one H100.", "PBEsol transmission in our DFT code, 2 runs (115 to 276 atoms): 1,680 to 8,121 s each on 32 vCPUs (AMD EPYC 9755).", "LAK transmission in our DFT code, in which at least one calculation stopped for want of memory: 714 s on 32 vCPUs (AMD EPYC 9755).", "LAK transmission in our DFT code (276 atoms): 524 s on one H100.", "PBEsol+SOC transmission in our DFT code, 2 runs (115 to 276 atoms): 470 to 3,795 s each on one H100.", "r²SCAN transmission in our DFT code, 2 runs (23 to 69 atoms): 168 to 2,868 s each on 16 vCPUs (AMD EPYC 9755, Intel Xeon 6975P-C).", "PBEsol transmission in our DFT code, 2 runs (23 to 69 atoms): 94 to 1,762 s each on 16 vCPUs (Intel Xeon 6975P-C).", "LAK transmission in our DFT code, 2 runs (23 to 69 atoms): 182 to 2,968 s each on 16 vCPUs (Intel Xeon 6975P-C, Intel Xeon Platinum 8259CL).", "PBEsol+SOC transmission in our DFT code, 2 runs (23 to 69 atoms): 303 to 6,184 s each on 32 vCPUs (AMD EPYC 9755).", "r²SCAN relaxation of a bicrystal and its third vector, in our DFT code, 4 runs (36 to 60 atoms): 13 to 296 s each on 16 vCPUs (AMD EPYC 9755, Intel Xeon 6975P-C).", "r²SCAN transmission in our DFT code (115 atoms): 2,110 s on 32 vCPUs (AMD EPYC).", "LAK transmission in our DFT code (115 atoms): 1,230 s on 32 vCPUs (AMD EPYC)."]}